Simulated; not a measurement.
{"formula": "KNpSnCl6", "space_group": "P-31c", "property": "Mössbauer parameters", "of": {"nucleus": "119Sn"}, "method": {"name": "r²SCAN", "program": "dft", "known_error": "In our tests its isomer shifts missed 27 measured ones by 0.12 mm/s on average, and its splittings were typically a quarter off, and too large for tin(II)."}, "notes": ["The parameters are for atoms at rest. Velocities are for the γ ray of 23.87 keV. They are calculated without the U, on the structure and in the magnetic order that r²SCAN+U gave. The splitting has the sign of eQVzz, for the excited level's tabulated quadrupole moment Q of −132 mb (Stone, IAEA, INDC(NDS)-0833, 2021).", "The hyperfine field rests on the calculated magnetic order, leaves out its orbital and dipolar parts, and isn't given as a value. At Sb in Pd₂MnSb it was 15% too large (Phys. Rev. C 13, OSTI 7362589).", "The isomer shift is against CaSnO₃ or SnO₂, from the density at the nucleus by a straight line that is fitted to the measured shifts of 27 sites. How well it ranks similar crystals hasn't been tested.", "Spin–orbit coupling is left out, which can move the gradients at and beside Np and Sn. In our tests it moved some heavy elements' by next to nothing, and Bi's in Bi₂Se₃ by over half.", "The gradients are those of the magnetic state, whose order, uneven filling of the orbitals or slight distortion can give a site a gradient or an asymmetry that the structure's symmetry forbids.", "The remaining notes are on the crystal's structure and ground state.", "The ground state's moments on neptunium are the spins alone, without the orbital moments that spin–orbit coupling brings. The real moments on neptunium, and their order, may be quite different, or they may vanish.", "With spin–orbit coupling a gap in r²SCAN+U is usually too narrow, so it needn't be nearer the real one than the gap without.", "r²SCAN+U can choose the wrong magnetic order, or give one to a crystal that really has none."], "caution": "The crystal's structure or ground state is in some doubt; see the notes after the results.", "structure": {"cell": {"a": 7.397, "c": 12.854}, "sites": [["K", "2b", 0, 0, 0], ["Np", "2c", "1/3", "2/3", 0.25], ["Sn", "2d", "2/3", "1/3", 0.25], ["Cl", "12i", 0.0079, 0.3633, 0.1339]], "relaxed_in": "r²SCAN+U (U = 1 eV on Np)", "starting_structure": "a calculated one from the Alexandria database"}, "values": {"sites": {"Sn": {"isomer_shift_mm_per_s": 4.39, "quadrupole_splitting_mm_per_s": -0.18, "Vzz_1e21_V_per_m2": 2.22, "asymmetry": 0, "Vzz_axis": "along c", "contact_hyperfine_field_T": null}}}, "ground_state": {"method": "r²SCAN+U", "program": "dft", "energy_above_hull_meV_per_atom": 61, "magnetic_order": "ferromagnetic", "kind_of_order_is_decided_in_this_method": false}, "notes_on_the_results": {"notes": ["At Sn the calculation gives a contact hyperfine field of −2.0 T, counted as positive along the crystal's net spin moment.", "By Löwdin's projections, Sn's valence shell holds 1.96 s and 1.25 p electrons, of which the p orbital along the axis of Vzz holds 0.40 electrons, and the two across it 0.43 each on average. These counts move charge from anions to cations, so they compare only between sites with like neighbours, and to about 0.03 electron. In our tests an imbalance of under 0.2 electron followed the gradient poorly. In a few test crystals an s electron was worth about +3.6 mm/s of shift, and a p electron −0.4.", "The remaining notes are on the crystal's structure and ground state.", "The magnetic order is undecided, since the lowest states are too close to rank with confidence. The spins lie 7.4 Å or more apart and hardly couple, so they would be paramagnetic at all but the lowest temperatures.", "The electrons with a U may settle in several states, and this is the lowest that a search found in this cell."]}, "run_times": {"this_property": ["r²SCAN single point (18 atoms, 18 k-points, spin-polarised): 58 s on 4 vCPUs (Intel Xeon).", "r²SCAN single point, 2 runs (18 atoms, 75 k-points, spin-polarised): 21 to 29 s each on 16 vCPUs.", "r²SCAN single point with electric field gradients (18 atoms, 75 k-points, spin-polarised): 40 s on 16 vCPUs (Intel Xeon).", "Together these used 28 vCPU-minutes."]}}